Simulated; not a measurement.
{"formula": "CaCu2Al10", "space_group": "Fmmm", "property": "electric field gradients and quadrupole couplings", "method": {"name": "r²SCAN", "program": "dft", "known_error": "In our tests on 74 crystals, 83 quadrupole couplings of various elements lay typically 10% from the measured ones, and within 25% four times in five, though small ones can be far off."}, "notes": ["The gradients are for atoms at rest. Vzz is the tensor's principal value of largest size. A coupling is the size of eQVzz/h, for the isotope's tabulated quadrupole moment Q (Stone, IAEA, INDC(NDS)-0833, 2021). A site's number counts its element's sites in the structure's order."], "caution": "Some of these results are doubtful; see the notes after them.", "values": {"sites": {"Ca": {"Vzz_1e21_V_per_m2": 0.35, "asymmetry": 0.9, "isotope": "43Ca", "quadrupole_coupling_size_MHz": 0.34, "highest_NQR_line_MHz": 0.067}, "Cu": {"Vzz_1e21_V_per_m2": -1.98, "asymmetry": 0.49, "Vzz_axis": "along a (towards a neighbouring Cu)", "isotope": "63Cu", "quadrupole_coupling_size_MHz": 10.5, "highest_NQR_line_MHz": 5.46}, "Al1": {"Vzz_1e21_V_per_m2": -1.12, "asymmetry": 0.97, "isotope": "27Al", "quadrupole_coupling_size_MHz": 3.97, "highest_NQR_line_MHz": 1.06}, "Al2": {"Vzz_1e21_V_per_m2": 1.42, "asymmetry": 0.15, "isotope": "27Al", "quadrupole_coupling_size_MHz": 5.02, "highest_NQR_line_MHz": 1.5}, "Al3": {"Vzz_1e21_V_per_m2": -0.99, "asymmetry": 0.93, "isotope": "27Al", "quadrupole_coupling_size_MHz": 3.52, "highest_NQR_line_MHz": 0.942}}}, "structure": {"cell": {"a": 5.128, "b": 12.428, "c": 13.484}, "sites": [["Ca", "4a", 0, 0, 0], ["Cu", "8d", 0.25, 0, 0.25], ["Al", "8e", 0.25, 0.25, 0], ["Al", "16m", 0, 0.1086, 0.3806], ["Al", "16m", 0, 0.1722, 0.18]], "relaxed_in": "r²SCAN", "starting_structure": "a calculated one from the Alexandria database"}, "ground_state": {"method": "r²SCAN", "program": "dft", "energy_above_hull_meV_per_atom": 54, "magnetic_order": "none"}, "notes_on_the_results": {"notes": ["By Löwdin's projections, Cu's d orbitals hold 9.70 electrons, and dxy + dx²−y² − (dxz + dyz)/2 − dz² is −0.01, with z along the axis of Vzz. These counts move charge from anions to cations, so they compare only between sites with like neighbours, and to about 0.03 electron. A positive imbalance makes Vzz more positive, but uneven p orbitals, which aren't counted, often outweigh it.", "At Ca, Al1, Al2 and Al3, a coarser mesh of k-points may change the gradient by up to a quarter, or by 0.04 × 10²¹ V/m² where it is small.", "Where the asymmetry is near 1, Vzz's sign and axis say little."]}, "run_times": {"this_property": ["r²SCAN single point with electric field gradients, 2 runs (13 atoms): 9 s (500 k-points) and 11 s (900 k-points) on 16 vCPUs (AMD EPYC).", "r²SCAN single point (13 atoms, 500 k-points): 13 s on 16 vCPUs (AMD EPYC).", "Together these used 8.8 vCPU-minutes."]}}